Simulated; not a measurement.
{"formula": "Au4InSb", "space_group": "Cm", "property": "plasma frequency and Fermi velocity", "method": {"name": "r²SCAN", "program": "The DFT code and BoltzTraP2 26.3.1", "known_error": "In our tests on 28 metals, its plasma frequencies missed the measured ones by 13% in the median and were mostly too high, most of all in the magnets Fe and FeSn, at 1.7 and 2.6 times the measured."}, "notes": ["BoltzTraP2 interpolated the bands from 786 irreducible k-points. The sums over the Fermi surface are at 300 K, without spin–orbit coupling. The plasma frequency is Drude's, unscreened. All electrons are taken to have one mean free path λ, which isn't calculated. Correlations that make electrons heavier are left out."], "caution": "The crystal's structure or ground state is in some doubt; see the notes after the results.", "values": {"plasma_frequency_eV": 5.62, "rms_fermi_velocity_1e5_m_per_s": 10.2, "resistivity_times_mean_free_path_1e-16_ohm_m2": 17.0, "lowest_plasma_frequency_eV": 3.07, "highest_plasma_frequency_eV": 6.54, "resistivity_times_mean_free_path_along_best_axis_1e-16_ohm_m2": 12.8, "resistivity_times_mean_free_path_along_worst_axis_1e-16_ohm_m2": 48.5}, "structure": {"cell": {"a": 8.109, "b": 4.73, "c": 7.67, "beta": 115.53}, "sites": [["Au", "2a", 0, 0, 0], ["Au", "2a", 0.0676, 0, 0.386], ["Au", "2a", 0.4184, 0, 0.4225], ["Au", "2a", 0.5966, 0, 0.8471], ["In", "2a", 0.6811, 0, 0.252], ["Sb", "2a", 0.2305, 0, 0.7777]], "relaxed_in": "r²SCAN", "starting_structure": "a calculated one from the Alexandria database"}, "ground_state": {"method": "r²SCAN", "program": "dft", "energy_above_hull_meV_per_atom": 47, "magnetic_order": "none"}, "notes_on_the_results": {"notes": ["The plasma frequency is 6.54 eV along a, 6.51 along b and 3.07 normal to the ab plane, with a root mean square of 5.62. On their own k-mesh, these sums have 0.26 states per eV and atom at the Fermi level.", "The resistivity times λ is 12.8 × 10⁻¹⁶ Ω m² along b, 12.8 along a and 48.5 normal to the ab plane, with a harmonic mean of 17.0.", "The remaining notes are on the crystal's structure and ground state.", "The crystal's relaxation moved far from the starting structure.", "The crystal's relaxation began in space group P1 with 6 atoms in the primitive cell, and ended within 0.03 Å of the higher symmetry of space group Cm."]}, "run_times": {"this_property": ["r²SCAN single point with band energies, 3 runs (6 atoms, 378 k-points): from 22 s (bands at 304 k-points) to 27 s (bands at 786 k-points) on 16 vCPUs (AMD EPYC), summing to 71 s.", "BoltzTraP2, band interpolation and Boltzmann transport, 2 runs (6 atoms, 5 bands): 17 s (786 irreducible k-points) and 19 s (304 irreducible k-points) on 4 vCPUs (AMD EPYC).", "Together these used 21 vCPU-minutes."]}}